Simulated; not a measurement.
{"formula": "Mg2In7", "space_group": "P-31m", "property": "plasma frequency and Fermi velocity", "method": {"name": "r²SCAN", "program": "The DFT code and BoltzTraP2 26.3.1", "known_error": "In our tests on 28 metals, its plasma frequencies missed the measured ones by 13% in the median and were mostly too high, most of all in the magnets Fe and FeSn, at 1.7 and 2.6 times the measured."}, "notes": ["BoltzTraP2 interpolated the bands from 2208 irreducible k-points. The sums over the Fermi surface are at 300 K, without spin–orbit coupling. The plasma frequency is Drude's, unscreened. All electrons are taken to have one mean free path λ, which isn't calculated. Correlations that make electrons heavier are left out."], "values": {"plasma_frequency_eV": 7.57, "rms_fermi_velocity_1e5_m_per_s": 12.0, "resistivity_times_mean_free_path_1e-16_ohm_m2": 10.8, "lowest_plasma_frequency_eV": 6.88, "highest_plasma_frequency_eV": 7.9, "resistivity_times_mean_free_path_along_best_axis_1e-16_ohm_m2": 10.2, "resistivity_times_mean_free_path_along_worst_axis_1e-16_ohm_m2": 12.3}, "structure": {"cell": {"a": 5.939, "c": 7.353}, "sites": [["Mg", "2c", "1/3", "2/3", 0], ["In", "1a", 0, 0, 0], ["In", "6k", 0.3401, 0, 0.3308]], "relaxed_in": "r²SCAN", "starting_structure": "a calculated one from the Alexandria database"}, "ground_state": {"method": "r²SCAN", "program": "dft", "energy_above_hull_meV_per_atom": 33, "magnetic_order": "none"}, "notes_on_the_results": {"notes": ["The plasma frequency is 7.90 eV in the ab plane and 6.88 along c, with a root mean square of 7.57. On their own k-mesh, these sums have 0.38 states per eV and atom at the Fermi level.", "The resistivity times λ is 10.2 × 10⁻¹⁶ Ω m² in the ab plane and 12.3 along c, with a harmonic mean of 10.8."]}, "run_times": {"this_property": ["r²SCAN single point with band energies (9 atoms, 294 k-points, bands at 55 k-points): 10 s on 4 vCPUs (Intel Xeon).", "r²SCAN single point with band energies, 8 runs (9 atoms, 294 k-points): from 10 s (bands at 120 k-points) to 50 s (bands at 2,208 k-points) on 16 vCPUs (AMD EPYC), summing to 2.5 min.", "BoltzTraP2, band interpolation and Boltzmann transport, 5 runs (9 atoms, 7 bands): from 14 s (55 irreducible k-points) to 51 s (2,208 irreducible k-points) on 4 vCPUs (AMD EPYC), summing to 1.9 min.", "Together these used 49 vCPU-minutes."]}}